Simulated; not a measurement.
{"material": "amorphous Si₀.₈Al₀.₂O₁.₉ on monolayer WSe₂", "family": "amorphous insulators on monolayer channels", "design": {"channel": "WSe2", "host": "Si", "guest": "Al", "share": 0.2, "nitrogen": 0}, "what": "one cell of amorphous Si₀.₈Al₀.₂O₁.₉", "formula": "Al8O76Si32", "method": "Quenched from the melt with the learned potential PET-MAD, which also gave the vibrations, and relaxed with its cell in r²SCAN (our DFT code). The gap with vibrations is from one snapshot, so its difference from the gap at rest is noisy. A gap is at Γ. It passes over one filled level for every 20 anions, and up to as many empty ones that are spread over fewer than ten atoms. The optical permittivity is from r²SCAN in VASP.", "check_against_measurements": {"summary": "This method failed its check, against 20 barriers for holes by photoemission on MoS₂ and WS₂ of one or more layers. A change of insulator was 1.31 eV off (root mean square), where 0.5 was allowed and predicting no change gives 1.28. The values were 1.0 eV off, and the worst, one each of TiO₂ and ZnO, 2.5 eV. Three changes of channel on silica were 0.95 eV off, against 0.57. Six conduction edges by internal photoemission were from 0.4 eV too low to 1.4 eV too high. These figures are from before hydrogen was tethered to the anions in the melt. The channel's gap, which the barrier for electrons subtracts, is unchecked, as are the density, the permittivity and the bonds.", "properties": {}}, "caveats": ["By our own rule, a cell is partly crystallised if its cations' strongest Bragg peak is over half a perfect crystal's. Glassy ones have 0.15 to 0.4 of it, and some lie between.", "The hybrid's gaps of these glasses can miss those of real films by about 2 eV either way. Silica's is 9.9 eV against a measured 8.9 (Afanas'ev and Stesmans, 2000)."], "quench_ps": 13.8, "partly_crystallised": false, "density_g_cm3": 2.086, "optical_permittivity_zz": 2.077, "gap_ev": {"r2scan": 5.03, "hse06": 6.123, "dielectric_dependent_pbe0": 9.3, "dielectric_dependent_pbe0_with_vibrations": 8.807}, "cations": {"Al": {"anions_around": 4.125, "median_bond_angstrom": 1.761}, "Si": {"anions_around": 4.031, "median_bond_angstrom": 1.617}}, "largest_force_left_ev_angstrom": 0.042, "structure_from_learned_potential": {"lattice_angstrom": [[12.317, 0.0, 0.0], [0.0, 12.317, 0.0], [0.0, 0.0, 12.317]], "sites_fractional": [["O", 0.2243, 0.6996, 0.5928], ["Al", 0.4174, 0.7641, 0.8342], ["O", 0.639, 0.5693, 0.6662], ["O", 0.6449, 0.0888, 0.5213], ["Si", 0.1571, 0.33, 0.8849], ["O", 0.7997, 0.9877, 0.9415], ["Si", 0.945, 0.731, 0.9961], ["O", 0.9992, 0.8982, 0.5361], ["Si", 0.5057, 0.5912, 0.9723], ["O", 0.3218, 0.2834, 0.6277], ["O", 0.0912, 0.8155, 0.7077], ["Si", 0.723, 0.6668, 0.9123], ["O", 0.3291, 0.2255, 0.1737], ["Si", 0.4731, 0.7373, 0.3448], ["O", 0.9286, 0.4068, 0.8005], ["O", 0.5798, 0.7852, 0.4023], ["Si", 0.1566, 0.4539, 0.4455], ["Si", 0.4345, 0.3442, 0.5936], ["O", 0.741, 0.2332, 0.6496], ["Si", 0.1724, 0.8265, 0.2655], ["O", 0.9064, 0.3197, 0.5357], ["O", 0.5826, 0.051, 0.9646], ["O", 0.3777, 0.7135, 0.4352], ["O", 0.1368, 0.4596, 0.8901], ["O", 0.4804, 0.5305, 0.0867], ["Si", 0.756, 0.0429, 0.465], ["O", 0.2063, 0.576, 0.4199], ["O", 0.0602, 0.1724, 0.3366], ["Si", 0.2542, 0.6889, 0.4673], ["O", 0.6871, 0.2798, 0.4569], ["O", 0.6391, 0.7875, 0.6056], ["Si", 0.9072, 0.4256, 0.4587], ["O", 0.4944, 0.684, 0.737], ["O", 0.1362, 0.2205, 0.5469], ["O", 0.5291, 0.5044, 0.8776], ["O", 0.301, 0.5824, 0.193], ["O", 0.2064, 0.3557, 0.3784], ["Si", 0.681, 0.8004, 0.4828], ["Si", 0.3871, 0.9291, 0.1931], ["O", 0.9533, 0.4427, 0.0392], ["O", 0.442, 0.3844, 0.4683], ["Si", 0.6226, 0.6952, 0.6957], ["Si", 0.0273, 0.4273, 0.1431], ["O", 0.4073, 0.6714, 0.9411], ["Al", 0.2268, 0.2791, 0.1001], ["Al", 0.1727, 0.2161, 0.4079], ["Si", 0.7864, 0.1322, 0.2246], ["O", 0.9933, 0.62, 0.9224], ["O", 0.0525, 0.5486, 0.2052], ["O", 0.8962, 0.8891, 0.74], ["O", 0.1359, 0.3102, 0.7453], ["Al", 0.0362, 0.8324, 0.4221], ["O", 0.619, 0.6612, 0.9898], ["O", 0.968, 0.7007, 0.391], ["Si", 0.9909, 0.2948, 0.7855], ["Al", 0.0039, 0.6862, 0.2424], ["O", 0.7493, 0.912, 0.4741], ["O", 0.1734, 0.6208, 0.0236], ["O", 0.9363, 0.7092, 0.1231], ["O", 0.8571, 0.1031, 0.5295], ["Al", 0.9053, 0.4893, 0.9147], ["Si", 0.1273, 0.5884, 0.9059], ["O", 0.1084, 0.2079, 0.1242], ["Si", 0.1947, 0.3094, 0.6189], ["Si", 0.2002, 0.7442, 0.7168], ["O", 0.4105, 0.4263, 0.2614], ["O", 0.9245, 0.7206, 0.6045], ["O", 0.6978, 0.7274, 0.7983], ["O", 0.164, 0.4259, 0.1207], ["O", 0.2544, 0.9065, 0.2098], ["O", 0.4927, 0.6253, 0.2804], ["O", 0.4351, 0.8275, 0.2596], ["O", 0.5302, 0.2543, 0.6106], ["Si", 0.4838, 0.3595, 0.346], ["Si", 0.8625, 0.2138, 0.6016], ["O", 0.2852, 0.1413, 0.3719], ["O", 0.1479, 0.7087, 0.2103], ["O", 0.7706, 0.066, 0.3374], ["O", 0.3013, 0.8041, 0.7659], ["O", 0.9119, 0.1396, 0.1891], ["Si", 0.5233, 0.9309, 0.9844], ["O", 0.8204, 0.4132, 0.3609], ["Si", 0.9746, 0.8365, 0.651], ["Al", 0.8765, 0.89, 0.8797], ["O", 0.171, 0.6429, 0.7983], ["Si", 0.0197, 0.2079, 0.2195], ["O", 0.9838, 0.3386, 0.2247], ["Si", 0.8809, 0.6619, 0.4962], ["O", 0.4187, 0.9258, 0.067], ["O", 0.0467, 0.8647, 0.2834], ["O", 0.1726, 0.433, 0.5761], ["O", 0.8206, 0.754, 0.9497], ["Si", 0.1813, 0.5742, 0.1469], ["O", 0.4917, 0.8748, 0.8734], ["O", 0.7379, 0.2532, 0.2455], ["Si", 0.3732, 0.1612, 0.2784], ["O", 0.9954, 0.8403, 0.949], ["O", 0.9424, 0.2048, 0.7075], ["O", 0.7829, 0.5519, 0.9078], ["O", 0.4392, 0.4467, 0.6706], ["Si", 0.6963, 0.0038, 0.0199], ["O", 0.0427, 0.2629, 0.9027], ["O", 0.7665, 0.7049, 0.4527], ["Al", 0.522, 0.5295, 0.7409], ["O", 0.4774, 0.2307, 0.3244], ["O", 0.0273, 0.4573, 0.4178], ["Si", 0.6433, 0.2147, 0.5621], ["O", 0.2521, 0.29, 0.9586], ["O", 0.4212, 0.0422, 0.245], ["O", 0.1853, 0.7935, 0.4026], ["Si", 0.4261, 0.5413, 0.2036], ["O", 0.6056, 0.406, 0.3196], ["O", 0.8735, 0.5359, 0.5224], ["Si", 0.7141, 0.3373, 0.3425], ["O", 0.7246, 0.0721, 0.1279], ["O", 0.6352, 0.8867, 0.0481]]}, "structure_after_r2scan": {"lattice_angstrom": [[12.504, -0.336, 0.391], [-0.336, 12.228, -0.084], [0.391, -0.084, 12.156]], "sites_fractional": [["O", 0.236, 0.7034, 0.5922], ["Al", 0.4222, 0.7501, 0.8389], ["O", 0.6404, 0.5587, 0.6612], ["O", 0.633, 0.0775, 0.5265], ["Si", 0.1383, 0.3253, 0.8777], ["O", 0.8204, 0.997, 0.9463], ["Si", 0.9441, 0.7305, 0.0008], ["O", 0.0225, 0.9072, 0.5407], ["Si", 0.5082, 0.5825, 0.9762], ["O", 0.3056, 0.2739, 0.6298], ["O", 0.1068, 0.82, 0.7094], ["Si", 0.7264, 0.6633, 0.9156], ["O", 0.3243, 0.2545, 0.1546], ["Si", 0.4821, 0.7621, 0.3373], ["O", 0.9166, 0.399, 0.8079], ["O", 0.5928, 0.7697, 0.3985], ["Si", 0.1549, 0.4544, 0.4425], ["Si", 0.4259, 0.3287, 0.6039], ["O", 0.7219, 0.2279, 0.6548], ["Si", 0.1855, 0.8224, 0.2633], ["O", 0.8965, 0.3226, 0.5479], ["O", 0.6023, 0.043, 0.9519], ["O", 0.3826, 0.7248, 0.4255], ["O", 0.1199, 0.4551, 0.8863], ["O", 0.4777, 0.5169, 0.0902], ["Si", 0.7448, 0.0406, 0.4639], ["O", 0.2105, 0.5777, 0.4179], ["O", 0.0521, 0.1647, 0.3311], ["Si", 0.2605, 0.6925, 0.4633], ["O", 0.6724, 0.2746, 0.4614], ["O", 0.6398, 0.7797, 0.6082], ["Si", 0.9049, 0.4284, 0.4701], ["O", 0.4995, 0.668, 0.7422], ["O", 0.1276, 0.2164, 0.5364], ["O", 0.5366, 0.4955, 0.8808], ["O", 0.2938, 0.5698, 0.1867], ["O", 0.1971, 0.3586, 0.3649], ["Si", 0.6861, 0.7923, 0.4827], ["Si", 0.4062, 0.9438, 0.1935], ["O", 0.9411, 0.4378, 0.0477], ["O", 0.4457, 0.3748, 0.4803], ["Si", 0.6278, 0.6843, 0.6979], ["Si", 0.018, 0.4253, 0.1446], ["O", 0.4117, 0.6584, 0.9488], ["Al", 0.2176, 0.2857, 0.0851], ["Al", 0.1639, 0.217, 0.394], ["Si", 0.7789, 0.1365, 0.2238], ["O", 0.9902, 0.6173, 0.9291], ["O", 0.0476, 0.5484, 0.2047], ["O", 0.9168, 0.8957, 0.7483], ["O", 0.1157, 0.3046, 0.7388], ["Al", 0.0489, 0.8347, 0.4247], ["O", 0.6185, 0.6598, 0.9943], ["O", 0.9748, 0.7029, 0.3938], ["Si", 0.9732, 0.2868, 0.7884], ["Al", 0.0079, 0.6888, 0.2423], ["O", 0.7498, 0.9097, 0.4711], ["O", 0.1741, 0.619, 0.016], ["O", 0.9355, 0.7098, 0.1302], ["O", 0.8426, 0.1061, 0.5258], ["Al", 0.8972, 0.4838, 0.9241], ["Si", 0.12, 0.5849, 0.9036], ["O", 0.1038, 0.2043, 0.1173], ["Si", 0.1847, 0.3037, 0.6126], ["Si", 0.2077, 0.7444, 0.7189], ["O", 0.4215, 0.4702, 0.2997], ["O", 0.9354, 0.7283, 0.6081], ["O", 0.7056, 0.7147, 0.7969], ["O", 0.1525, 0.4257, 0.1105], ["O", 0.2794, 0.8971, 0.2116], ["O", 0.4782, 0.672, 0.24], ["O", 0.4657, 0.8807, 0.2868], ["O", 0.5125, 0.2355, 0.6179], ["Si", 0.4875, 0.3776, 0.3524], ["Si", 0.8447, 0.2123, 0.6073], ["O", 0.2784, 0.153, 0.3496], ["O", 0.1537, 0.7064, 0.2038], ["O", 0.7532, 0.0667, 0.335], ["O", 0.31, 0.7923, 0.7765], ["O", 0.9045, 0.1355, 0.1868], ["Si", 0.5426, 0.9203, 0.9773], ["O", 0.8212, 0.4144, 0.3742], ["Si", 0.9943, 0.8428, 0.6562], ["Al", 0.8936, 0.8945, 0.8892], ["O", 0.1629, 0.6381, 0.791], ["Si", 0.0136, 0.2027, 0.2167], ["O", 0.9806, 0.3328, 0.2298], ["Si", 0.8864, 0.6655, 0.5039], ["O", 0.4417, 0.9125, 0.0691], ["O", 0.0641, 0.8641, 0.2831], ["O", 0.1751, 0.4289, 0.5715], ["O", 0.8255, 0.7535, 0.9519], ["Si", 0.1786, 0.5713, 0.1402], ["O", 0.5077, 0.8597, 0.8689], ["O", 0.7399, 0.2591, 0.2494], ["Si", 0.367, 0.186, 0.2534], ["O", 0.0023, 0.8412, 0.9555], ["O", 0.9184, 0.1967, 0.712], ["O", 0.7818, 0.5491, 0.9185], ["O", 0.435, 0.4274, 0.6884], ["Si", 0.708, 0.0071, 0.0155], ["O", 0.0234, 0.255, 0.9033], ["O", 0.7764, 0.7033, 0.4599], ["Al", 0.5244, 0.5155, 0.7437], ["O", 0.4688, 0.2579, 0.2995], ["O", 0.0269, 0.4594, 0.4268], ["Si", 0.6283, 0.2045, 0.5682], ["O", 0.2361, 0.2904, 0.9397], ["O", 0.4177, 0.0723, 0.209], ["O", 0.192, 0.7904, 0.4005], ["Si", 0.4201, 0.5564, 0.2032], ["O", 0.6142, 0.4157, 0.3295], ["O", 0.8743, 0.5398, 0.5357], ["Si", 0.7126, 0.3407, 0.3514], ["O", 0.7161, 0.0816, 0.125], ["O", 0.65, 0.8838, 0.0398]]}, "run_times": ["r²SCAN and HSE06 on the channel in our DFT code, 2 runs (3 to 12 atoms): 24 to 45 s each on 16 vCPUs (AMD EPYC, Intel Xeon).", "melt, quench and vibrations of the glass with PET-MAD, 6 runs (116 atoms): 2,184 to 2,346 s each on 4 vCPUs (AMD EPYC).", "r²SCAN relaxation of the glass in our DFT code, 6 runs (116 atoms): 107 to 225 s each on 16 vCPUs (AMD EPYC, Intel Xeon).", "levels of the glass in our DFT code, once with HSE06 and twice with dielectric-dependent PBE0, 6 runs (116 atoms): 189 to 423 s each on 16 vCPUs (AMD EPYC).", "melt and quench of the film with PET-MAD, 16 runs (157 atoms): 2,177 to 3,056 s each on 4 vCPUs (AMD EPYC).", "relaxation of the sheet on the film with PET-MAD and D3, 16 runs (193 atoms): 423 to 910 s each on 4 vCPUs (AMD EPYC).", "r²SCAN+rVV10 relaxation of the stack in our DFT code, 16 runs (193 atoms): 66 to 148 s each on 16 vCPUs (AMD EPYC, Intel Xeon)."]}